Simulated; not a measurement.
{"material": "amorphous SiO₂/largely crystalline HfO₂ with an oxide layer of 75% Ge and 25% Gd", "family": "dipole layers between amorphous silica and largely crystalline hafnia", "design": {"dopant": "Gd", "codopant": "Ge", "share": 75}, "added_cations_1e14_per_cm2": {"Gd": 1.81, "Ge": 5.44}, "method": "Learned potentials made this structure. NEP89 quenched the two films, and PET-MAD relaxed them, and then, with every mass set to 25 u, melted the middle of the stack at 5000 K, held it at 3200 K for 4.5 ps, cooled it to 1400 K in 9 ps and then to 100 K, and relaxed it. r²SCAN in VASP at 420 eV (PAW, Γ point, dipole correction) then relaxed it for up to 12 steps, towards 0.12 eV/Å. Atoms tagged 0 stayed where the potentials put them, and those tagged 2 moved as one body. A threshold shift is the vacuum step of a blank, which is the same stack with a layer of HfO₂, less this stack's. The learned potential is poor for open 4f shells, so it melted Y in place of Gd, and only the DFT relaxation tells the two apart. There Gd is trivalent, with its 4f electrons held in the core, so their levels are left out of the gap. Our DFT code has no PAW file of Eu, Gd or Yb with 4f in the core, so VASP calculated these cells. The undoped ones are our DFT code's.", "check_against_measurements": "This method missed its check: for six elements, differences between mean shifts were 0.32 V off, where 0.25 was allowed and predicting no change gives 0.44. That supports a large change's direction, and not its size. The other quantities are unchecked. Measured with Gd alone, in other stacks: about −0.35 V from a cap of unknown dose, though +0.11 V without the gate's silicon overlayer (Caraveo-Frescas et al., Applied Physics Letters, 2012). No measured shift was compared for Ge.", "limits": "There is no silicon channel, gate metal or fixed charge, and the layer was put at the interface by hand. The potentials have no explicit long-range electrostatics. PET-MAD's energies favour large dipoles more than r²SCAN's do, so it probably exaggerates differences between layers. The slab's free faces can set its gap. The melt's height is fixed by an assumed volume for each oxide, which the added thickness mostly repeats.", "note": "This is one small glass. Its step scatters from glass to glass by 0.6 to 1.2 V, depending on the layer, so only the mean of many is a prediction. A state's shares are of its weight inside VASP's PAW spheres, and another division would give other shares.", "zero_of_the_shifts": "The blank only adds HfO₂ to HfO₂, which should shift nothing, yet its vacuum step lies 0.26 ± 0.05 V from that of the stack with no layer, for an unknown cause. So the zero of these shifts is unsure by about that much, and those from the blank were mostly more negative than the measured ones. This layer's mean shift is negative from the blank and positive from the stack with no layer, so the calculation doesn't show which way it moves a threshold.", "threshold_shift_of_all_cells_V": {"mean": -0.176, "standard_error": 0.08, "cells": 125, "mean_from_the_stack_with_no_layer": 0.092}, "r2SCAN": {"vacuum_step_hafnia_less_silica_eV": -1.639, "slab_gap_eV": 3.714, "highest_filled_state_shares": {"O": 0.92, "Si": 0.0, "Hf": 0.08, "Gd": 0.0, "Ge": 0.01}, "lowest_empty_state_shares": {"O": 0.4, "Si": 0.02, "Hf": 0.27, "Gd": 0.02, "Ge": 0.29}, "threshold_shift_V": 0.64, "largest_force_left_eV_per_angstrom": 0.172, "dopants": {"Gd": {"effective_coordination_number": 3.94, "oxygen_bond_angstrom": 2.179, "share_of_its_oxygens_on_Si": 0.44, "share_of_its_oxygens_on_Hf": 0.33}, "Ge": {"effective_coordination_number": 4.25, "oxygen_bond_angstrom": 1.786, "share_of_its_oxygens_on_Si": 0.32, "share_of_its_oxygens_on_Hf": 0.5}}, "Si_O_Si_bridges": 40, "oxygens_on_one_Si": 16, "O_O_bonds": 0}, "structure_from_the_learned_potentials": {"cell_angstrom": [10.5, 10.5, 29.0], "elements": "O O Si Si Si Si O Si O O O Si O O O O O O O O Si Si Si Si O O O O O O O Si O O O O O O Si O Si O O O Si Si Si Si O O Si Si Si O O O Si O O O O O O Si Si Si O O O O O O Hf O O O Hf O Hf O O Hf Hf O Hf O O O O Hf O Hf Hf O O O O O O O O O O O O O O O O Hf O O Hf Hf O Hf O O O O Hf Hf Hf O Hf Hf Hf Hf O O O O O O Hf O O O O Hf Hf O O Hf Gd O O O Ge O O Ge O O O Ge Ge Gd O O Ge Ge O O O O O", "tags": "01000011111001110101001001000010001001101101101111101111101100010011000011211122222122212221112211222121211111121222211212121221121122211211212111111111111111111111111", "positions_angstrom": [[1.488, 1.186, 6.852], [3.547, 1.317, 9.895], [5.208, 3.607, 6.196], [2.001, 6.512, 8.417], [0.108, 1.765, 7.547], [2.524, 10.424, 6.626], [0.127, 3.117, 14.354], [8.313, 1.192, 11.724], [5.017, 1.225, 17.34], [4.85, 9.696, 12.614], [8.572, 2.63, 11.044], [10.142, 4.735, 7.847], [2.964, 9.984, 8.145], [0.001, 9.03, 9.863], [4.696, 9.424, 10.008], [7.795, 8.803, 18.488], [0.076, 7.246, 5.053], [8.697, 7.242, 12.951], [6.92, 10.474, 6.065], [3.5, 6.608, 17.947], [5.449, 0.636, 6.399], [6.545, 5.991, 6.338], [4.91, 6.026, 11.599], [3.738, 6.014, 6.061], [5.057, 3.62, 7.813], [6.726, 3.874, 9.782], [7.717, 6.801, 5.582], [5.443, 2.107, 5.719], [2.614, 6.814, 5.229], [1.752, 9.341, 5.694], [2.118, 7.239, 9.809], [5.653, 4.68, 8.876], [9.348, 0.839, 7.037], [1.266, 7.563, 7.421], [8.25, 7.83, 10.377], [9.539, 5.99, 7.026], [3.376, 6.123, 7.646], [2.354, 9.377, 11.178], [0.362, 4.411, 15.282], [9.103, 8.836, 6.168], [4.042, 8.966, 11.416], [0.28, 1.686, 9.128], [10.342, 3.314, 7.066], [9.454, 1.122, 12.895], [8.24, 4.009, 10.291], [9.23, 7.217, 5.982], [5.58, 0.548, 13.234], [4.571, 6.851, 16.671], [4.738, 5.367, 10.089], [9.151, 4.345, 9.032], [9.726, 1.753, 14.387], [4.172, 0.146, 9.024], [1.226, 8.265, 10.658], [8.515, 5.262, 11.289], [6.392, 6.649, 11.788], [0.463, 5.842, 14.364], [7.966, 6.751, 11.571], [7.96, 9.428, 8.262], [2.348, 10.323, 13.727], [8.572, 0.008, 10.648], [6.523, 4.466, 5.77], [3.907, 4.44, 5.633], [3.986, 0.092, 5.879], [8.788, 9.21, 9.717], [1.427, 7.761, 5.804], [8.323, 10.082, 6.835], [0.738, 7.348, 11.882], [0.001, 0.606, 15.247], [5.176, 6.732, 5.871], [1.083, 5.178, 8.457], [6.45, 5.825, 7.989], [5.37, 0.556, 8.018], [7.41, 1.785, 19.699], [2.311, 5.809, 20.186], [7.446, 4.304, 22.125], [7.556, 5.689, 18.496], [5.879, 9.604, 18.207], [9.264, 5.826, 20.388], [7.446, 8.085, 23.504], [0.451, 6.838, 21.922], [3.946, 4.31, 22.134], [5.696, 5.42, 22.408], [3.944, 8.088, 23.51], [5.168, 8.345, 16.782], [5.696, 0.176, 22.417], [0.446, 4.309, 22.134], [9.196, 1.539, 23.897], [5.797, 0.299, 20.145], [2.195, 1.544, 23.904], [3.946, 2.84, 23.528], [5.696, 1.541, 23.894], [0.367, 7.024, 19.878], [7.592, 7.09, 19.861], [5.608, 2.784, 19.789], [2.196, 9.236, 23.941], [2.196, 3.988, 23.947], [7.029, 3.416, 17.447], [2.664, 1.36, 17.952], [9.192, 3.984, 23.946], [0.449, 9.563, 22.124], [3.938, 1.591, 21.941], [6.774, 5.091, 14.682], [2.194, 6.794, 23.888], [3.901, 9.755, 18.869], [7.444, 1.586, 21.939], [9.024, 2.895, 19.731], [1.425, 3.353, 19.329], [5.67, 5.728, 17.013], [5.704, 8.076, 19.608], [5.787, 4.481, 18.652], [7.359, 0.737, 17.892], [3.934, 6.839, 21.924], [6.727, 1.827, 16.198], [0.448, 8.086, 23.509], [5.698, 9.232, 23.936], [2.196, 0.182, 22.422], [7.446, 9.559, 22.118], [0.282, 8.453, 14.465], [0.068, 8.534, 18.259], [3.944, 9.563, 22.124], [1.873, 9.911, 18.387], [0.446, 2.839, 23.529], [4.024, 1.287, 19.631], [9.197, 6.789, 23.876], [0.232, 1.957, 19.885], [9.196, 5.42, 22.408], [2.196, 5.426, 22.413], [3.8, 7.402, 19.9], [9.297, 8.313, 20.35], [5.699, 3.986, 23.947], [9.582, 4.72, 16.192], [2.152, 0.624, 20.295], [5.694, 6.792, 23.875], [0.448, 1.591, 21.942], [7.446, 2.837, 23.525], [2.039, 8.378, 19.843], [8.931, 0.376, 20.3], [9.195, 9.229, 23.934], [1.656, 4.419, 16.256], [7.746, 5.447, 16.42], [9.197, 0.176, 22.417], [8.363, 2.081, 15.147], [7.444, 6.833, 21.92], [2.121, 4.792, 18.245], [1.599, 1.118, 10.642], [1.826, 9.246, 16.449], [1.807, 2.217, 12.438], [4.595, 4.985, 12.828], [9.3, 9.595, 19.06], [3.984, 7.374, 11.696], [5.57, 5.662, 20.273], [5.063, 4.864, 14.561], [4.456, 1.714, 13.067], [8.5, 7.2, 16.182], [6.83, 0.981, 12.288], [3.694, 2.292, 16.696], [1.22, 9.913, 14.959], [0.023, 7.245, 16.46], [0.558, 6.014, 18.164], [4.937, 3.246, 15.462], [2.826, 1.573, 13.641], [10.374, 7.157, 13.347], [3.897, 3.692, 17.908], [2.621, 1.884, 15.364], [0.049, 0.439, 18.505], [6.044, 0.498, 14.771], [4.061, 6.236, 15.23]]}, "structure_after_r2SCAN": {"cell_angstrom": [10.5, 10.5, 29.0], "elements": "O O Si Si Si Si O Si O O O Si O O O O O O O O Si Si Si Si O O O O O O O Si O O O O O O Si O Si O O O Si Si Si Si O O Si Si Si O O O Si O O O O O O Si Si Si O O O O O O Hf O O O Hf O Hf O O Hf Hf O Hf O O O O Hf O Hf Hf O O O O O O O O O O O O O O O O Hf O O Hf Hf O Hf O O O O Hf Hf Hf O Hf Hf Hf Hf O O O O O O Hf O O O O Hf Hf O O Hf Gd O O O Ge O O Ge O O O Ge Ge Gd O O Ge Ge O O O O O", "tags": "01000011111001110101001001000010001001101101101111101111101100010011000011211122222122212221112211222121211111121222211212121221121122211211212111111111111111111111111", "positions_angstrom": [[1.488, 1.186, 6.852], [3.545, 1.334, 9.877], [5.208, 3.607, 6.196], [2.001, 6.512, 8.417], [0.108, 1.765, 7.547], [2.524, 10.424, 6.626], [-0.428, 3.41, 14.287], [8.023, 1.212, 11.699], [4.351, 1.689, 17.178], [4.544, 9.844, 12.642], [8.479, 2.562, 10.942], [10.142, 4.735, 7.847], [2.964, 9.984, 8.145], [-0.106, 9.075, 9.844], [4.695, 9.458, 10.029], [7.082, 9.322, 18.238], [0.076, 7.246, 5.053], [8.514, 7.33, 12.871], [6.92, 10.474, 6.065], [2.892, 7.015, 17.721], [5.449, 0.636, 6.399], [6.545, 5.991, 6.338], [4.76, 6.073, 11.492], [3.738, 6.014, 6.061], [5.057, 3.62, 7.813], [6.7, 3.918, 9.817], [7.717, 6.801, 5.582], [5.443, 2.107, 5.719], [2.614, 6.814, 5.229], [1.752, 9.341, 5.694], [2.07, 7.28, 9.788], [5.653, 4.68, 8.876], [9.348, 0.839, 7.037], [1.266, 7.563, 7.421], [8.177, 7.769, 10.298], [9.539, 5.99, 7.026], [3.376, 6.123, 7.646], [2.271, 9.435, 11.103], [-0.154, 4.717, 15.203], [9.103, 8.836, 6.168], [3.921, 9.044, 11.386], [0.238, 1.693, 9.129], [10.342, 3.314, 7.066], [8.96, 1.252, 13.025], [8.229, 4.004, 10.287], [9.23, 7.217, 5.982], [5.209, 0.776, 13.118], [3.967, 7.263, 16.441], [4.646, 5.374, 10.008], [9.15, 4.365, 9.044], [9.197, 2.029, 14.438], [4.172, 0.146, 9.024], [1.154, 8.328, 10.584], [8.474, 5.243, 11.317], [6.279, 6.585, 11.702], [0.182, 6.129, 14.347], [7.848, 6.725, 11.508], [7.96, 9.428, 8.262], [1.679, 10.845, 13.34], [8.377, -0.077, 10.766], [6.523, 4.466, 5.77], [3.907, 4.44, 5.633], [3.986, 0.092, 5.879], [8.695, 9.205, 9.74], [1.427, 7.761, 5.804], [8.323, 10.082, 6.835], [0.657, 7.406, 11.806], [-0.474, 0.908, 15.289], [5.176, 6.732, 5.871], [1.083, 5.178, 8.457], [6.45, 5.825, 7.989], [5.37, 0.556, 8.018], [6.705, 2.355, 19.426], [1.574, 6.361, 19.97], [6.693, 4.886, 21.856], [6.776, 6.179, 18.37], [5.158, 10.127, 17.982], [8.553, 6.402, 20.113], [6.694, 8.667, 23.235], [-0.302, 7.42, 21.653], [3.193, 4.892, 21.865], [4.944, 6.003, 22.139], [3.191, 8.67, 23.24], [4.528, 8.763, 16.598], [4.944, 0.758, 22.147], [-0.307, 4.891, 21.865], [8.443, 2.121, 23.628], [5.075, 0.85, 19.893], [1.442, 2.126, 23.635], [3.193, 3.422, 23.259], [4.943, 2.123, 23.625], [-0.323, 7.558, 19.608], [6.914, 7.681, 19.619], [4.899, 3.323, 19.643], [1.443, 9.818, 23.672], [1.443, 4.57, 23.678], [6.386, 3.819, 17.429], [1.956, 1.866, 17.747], [8.44, 4.566, 23.677], [-0.304, 10.145, 21.855], [3.186, 2.173, 21.672], [6.294, 5.257, 14.624], [1.442, 7.376, 23.618], [3.196, 10.244, 18.647], [6.692, 2.168, 21.67], [8.352, 3.416, 19.49], [0.808, 3.852, 19.24], [5.034, 6.078, 16.743], [5.017, 8.619, 19.398], [5.051, 4.99, 18.508], [6.694, 1.195, 17.693], [3.181, 7.421, 21.654], [6.092, 2.29, 16.056], [-0.305, 8.668, 23.24], [4.945, 9.814, 23.667], [1.443, 0.764, 22.153], [6.693, 10.141, 21.849], [-0.098, 8.817, 14.211], [-0.632, 9.059, 17.974], [3.191, 10.145, 21.855], [1.186, 10.4, 18.142], [-0.307, 3.421, 23.26], [3.309, 1.826, 19.412], [8.444, 7.371, 23.607], [-0.458, 2.469, 19.634], [8.443, 6.002, 22.139], [1.443, 6.008, 22.144], [3.125, 7.931, 19.64], [8.616, 8.868, 20.075], [4.946, 4.568, 23.678], [9.032, 5.158, 16.015], [1.43, 1.127, 20.046], [4.941, 7.374, 23.606], [-0.305, 2.173, 21.672], [6.693, 3.419, 23.256], [1.332, 8.88, 19.563], [8.194, 0.924, 20.039], [8.442, 9.811, 23.665], [1.093, 4.566, 16.228], [7.161, 5.759, 16.359], [8.445, 0.758, 22.148], [7.85, 2.418, 15.201], [6.691, 7.415, 21.651], [1.479, 5.269, 18.127], [1.582, 1.261, 10.67], [1.403, 9.68, 16.243], [1.571, 2.82, 12.188], [4.273, 5.109, 12.714], [8.587, 10.153, 18.781], [3.92, 7.462, 11.632], [4.691, 6.216, 20.028], [4.56, 5.218, 14.463], [4.058, 1.896, 12.852], [7.745, 7.557, 16.078], [6.471, 1.125, 12.138], [3.01, 2.771, 16.534], [0.784, 10.326, 14.746], [-0.713, 7.725, 16.215], [-0.046, 6.514, 17.904], [4.292, 3.622, 15.335], [2.427, 2.039, 13.438], [10.206, 7.376, 13.21], [3.237, 4.146, 17.776], [2.114, 2.142, 15.15], [-0.638, 0.948, 18.268], [5.591, 0.876, 14.678], [3.526, 6.649, 14.96]]}, "run_times": ["melt and quench of 2 cells with the learned potential PET-MAD, 64 runs (167 atoms): 2,115 to 6,260 s each on 4 vCPUs (AMD EPYC, Intel Xeon).", "r²SCAN relaxation in VASP, 127 runs (167 atoms): 898 to 16,058 s each on 16 vCPUs (AMD EPYC, Intel Xeon).", "HSE06 single point in VASP, 4 runs (167 atoms): 1,691 to 2,529 s each on 16 vCPUs (AMD EPYC).", "r²SCAN relaxation in VASP, with no result as it passed its time limit: 24,004 s on 16 vCPUs (AMD EPYC)."]}